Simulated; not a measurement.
{"series": "dissociative adsorption, as the crystal changes (reaction: SiH₂Cl₂(g) → SiH₂Cl* + Cl*; face: (001)-2×1; cover of the other sites: H; strain: that of growth on Si; at the two atoms of one dimer (bare Si and bare Si))", "what_changes": "the crystal", "about": "These values are gathered from the members' own records, and the series may have further members that aren't given here. A pair of members is compared in the methods that have both. The methods disagree on it if two put it in opposite orders, each by more than any stated margin, and it's otherwise too close to tell if one is within that margin. Signs are counted likewise. A percentage is null where the mean size is within the margin. Agreement between methods doesn't show that they're right.", "quantities": [{"quantity": "the barrier from the lowest earlier minimum on the surface to the saddle, in eV", "methods_and_checks": [{"for": ["Si"], "about": "Plane-wave PAW DFT on slabs in the DFT code, with no zero-point terms. A learned potential proposed the structures, r²SCAN+rVV10 converged them, and any other method is a single point on those. This sort of step missed our check against measurements. Against 3 measured activation energies of hydrides' and HCl's sticking on Si(001) and Ge(001), with zero-point terms added and the lowest of our mechanisms for each, r²SCAN+rVV10 was off by 0.33 eV on average (98% of their mean size), and too low in each. On the same structures the error was 0.26 eV (77%) in HSE06-D3(BJ), 0.21 eV (62%) in rev-vdW-DF2, 0.19 eV (57%) in RPBE. An apparent activation energy of sticking is only a rough measure of the saddle's energy from the gas. RPBE has no dispersion term, so can put a state that dispersion binds, as it does a large adsorbed molecule, far too high. The methods' agreement is therefore also counted without it. A value “on a cluster” is a hybrid's on the slab, corrected to the named method on a cluster that is cut from it, and so isn't independent of that hybrid's."}, {"for": ["Si₀.₅Ge₀.₅", "Si₀.₇₅Ge₀.₂₅"], "about": "Plane-wave PAW DFT on slabs in the DFT code, with no zero-point terms. A learned potential proposed the structures, r²SCAN+rVV10 converged them, and any other method is a single point on those. This sort of step missed our check against measurements. Against 3 measured activation energies of hydrides' and HCl's sticking on Si(001) and Ge(001), with zero-point terms added and the lowest of our mechanisms for each, r²SCAN+rVV10 was off by 0.33 eV on average (98% of their mean size), and too low in each. On the same structures the error was 0.26 eV (77%) in HSE06-D3(BJ), 0.21 eV (62%) in rev-vdW-DF2, 0.19 eV (57%) in RPBE. An apparent activation energy of sticking is only a rough measure of the saddle's energy from the gas. RPBE has no dispersion term, so can put a state that dispersion binds, as it does a large adsorbed molecule, far too high. The methods' agreement is therefore also counted without it."}], "members": [{"member": "Si", "r²SCAN+rVV10": 0.05, "CCSD(T) on a cluster": 0.12, "HSE06-D3(BJ)": 0.01, "rev-vdW-DF2": 0.08, "RPBE": 0.07, "ωB97M-V on a cluster": 0.1}, {"member": "Si₀.₅Ge₀.₅", "r²SCAN+rVV10": 0.07, "HSE06-D3(BJ)": 0.04, "rev-vdW-DF2": 0.12, "RPBE": 0.11, "ωB97M-V": 0.13}, {"member": "Si₀.₇₅Ge₀.₂₅", "r²SCAN+rVV10": 0.06, "HSE06-D3(BJ)": 0.02, "rev-vdW-DF2": 0.09, "RPBE": 0.1, "ωB97M-V": 0.12}], "agreement": {"margin": 0.03, "all methods but CCSD(T) on a cluster and RPBE and ωB97M-V on a cluster": {"on_each_member's_sign": {"agree": 1, "disagree": 0, "too_close_to_tell": 2}, "on_each_pair's_order": {"agree": 0, "disagree": 0, "too_close_to_tell": 3}}, "all methods": {"on_each_member's_sign": {"agree": 1, "disagree": 0, "too_close_to_tell": 2}, "on_each_pair's_order": {"agree": 0, "disagree": 0, "too_close_to_tell": 3}}, "HSE06-D3(BJ) against r²SCAN+rVV10": {"on_each_member's_sign": {"agree": 1, "disagree": 0, "too_close_to_tell": 2}, "on_each_pair's_order": {"agree": 0, "disagree": 0, "too_close_to_tell": 3}, "mean_difference": -0.0367, "mean_absolute_difference_as_percent_of_the_mean_size": 61.1, "mean_absolute_difference_in_changes_between_members_as_percent_of_their_mean_size": null}, "rev-vdW-DF2 against r²SCAN+rVV10": {"on_each_member's_sign": {"agree": 3, "disagree": 0}, "on_each_pair's_order": {"agree": 0, "disagree": 0, "too_close_to_tell": 3}, "mean_difference": 0.0367, "mean_absolute_difference_as_percent_of_the_mean_size": 61.1, "mean_absolute_difference_in_changes_between_members_as_percent_of_their_mean_size": null}, "ωB97M-V against r²SCAN+rVV10": {"on_each_member's_sign": {"agree": 2, "disagree": 0}, "on_each_pair's_order": {"agree": 0, "disagree": 0, "too_close_to_tell": 1}, "mean_difference": 0.06, "mean_absolute_difference_as_percent_of_the_mean_size": 92.3, "mean_absolute_difference_in_changes_between_members_as_percent_of_their_mean_size": null}, "RPBE against r²SCAN+rVV10": {"on_each_member's_sign": {"agree": 3, "disagree": 0}, "on_each_pair's_order": {"agree": 0, "disagree": 0, "too_close_to_tell": 3}, "mean_difference": 0.0333, "mean_absolute_difference_as_percent_of_the_mean_size": 55.6, "mean_absolute_difference_in_changes_between_members_as_percent_of_their_mean_size": null}}}, {"quantity": "the largest rise on the whole way from the reactants to the products, any desorption included, in eV", "methods_and_checks": [{"for": ["Si"], "about": "Plane-wave PAW DFT on slabs in the DFT code, with no zero-point terms. A learned potential proposed the structures, r²SCAN+rVV10 converged them, and any other method is a single point on those. This sort of step missed our check against measurements. Against 3 measured activation energies of hydrides' and HCl's sticking on Si(001) and Ge(001), with zero-point terms added and the lowest of our mechanisms for each, r²SCAN+rVV10 was off by 0.33 eV on average (98% of their mean size), and too low in each. On the same structures the error was 0.26 eV (77%) in HSE06-D3(BJ), 0.21 eV (62%) in rev-vdW-DF2, 0.19 eV (57%) in RPBE. An apparent activation energy of sticking is only a rough measure of the saddle's energy from the gas. RPBE has no dispersion term, so can put a state that dispersion binds, as it does a large adsorbed molecule, far too high. The methods' agreement is therefore also counted without it. A value “on a cluster” is a hybrid's on the slab, corrected to the named method on a cluster that is cut from it, and so isn't independent of that hybrid's."}, {"for": ["Si₀.₅Ge₀.₅", "Si₀.₇₅Ge₀.₂₅"], "about": "Plane-wave PAW DFT on slabs in the DFT code, with no zero-point terms. A learned potential proposed the structures, r²SCAN+rVV10 converged them, and any other method is a single point on those. This sort of step missed our check against measurements. Against 3 measured activation energies of hydrides' and HCl's sticking on Si(001) and Ge(001), with zero-point terms added and the lowest of our mechanisms for each, r²SCAN+rVV10 was off by 0.33 eV on average (98% of their mean size), and too low in each. On the same structures the error was 0.26 eV (77%) in HSE06-D3(BJ), 0.21 eV (62%) in rev-vdW-DF2, 0.19 eV (57%) in RPBE. An apparent activation energy of sticking is only a rough measure of the saddle's energy from the gas. RPBE has no dispersion term, so can put a state that dispersion binds, as it does a large adsorbed molecule, far too high. The methods' agreement is therefore also counted without it."}], "members": [{"member": "Si", "r²SCAN+rVV10": 0.05, "CCSD(T) on a cluster": 0.12, "HSE06-D3(BJ)": 0.01, "rev-vdW-DF2": 0.08, "RPBE": 0.19, "ωB97M-V on a cluster": 0.1}, {"member": "Si₀.₅Ge₀.₅", "r²SCAN+rVV10": 0.07, "HSE06-D3(BJ)": 0.04, "rev-vdW-DF2": 0.12, "RPBE": 0.26, "ωB97M-V": 0.13}, {"member": "Si₀.₇₅Ge₀.₂₅", "r²SCAN+rVV10": 0.06, "HSE06-D3(BJ)": 0.02, "rev-vdW-DF2": 0.09, "RPBE": 0.23, "ωB97M-V": 0.12}], "agreement": {"margin": 0.03, "all methods but CCSD(T) on a cluster and RPBE and ωB97M-V on a cluster": {"on_each_member's_sign": {"agree": 1, "disagree": 0, "too_close_to_tell": 2}, "on_each_pair's_order": {"agree": 0, "disagree": 0, "too_close_to_tell": 3}}, "all methods": {"on_each_member's_sign": {"agree": 1, "disagree": 0, "too_close_to_tell": 2}, "on_each_pair's_order": {"agree": 0, "disagree": 0, "too_close_to_tell": 3}}, "HSE06-D3(BJ) against r²SCAN+rVV10": {"on_each_member's_sign": {"agree": 1, "disagree": 0, "too_close_to_tell": 2}, "on_each_pair's_order": {"agree": 0, "disagree": 0, "too_close_to_tell": 3}, "mean_difference": -0.0367, "mean_absolute_difference_as_percent_of_the_mean_size": 61.1, "mean_absolute_difference_in_changes_between_members_as_percent_of_their_mean_size": null}, "rev-vdW-DF2 against r²SCAN+rVV10": {"on_each_member's_sign": {"agree": 3, "disagree": 0}, "on_each_pair's_order": {"agree": 0, "disagree": 0, "too_close_to_tell": 3}, "mean_difference": 0.0367, "mean_absolute_difference_as_percent_of_the_mean_size": 61.1, "mean_absolute_difference_in_changes_between_members_as_percent_of_their_mean_size": null}, "ωB97M-V against r²SCAN+rVV10": {"on_each_member's_sign": {"agree": 2, "disagree": 0}, "on_each_pair's_order": {"agree": 0, "disagree": 0, "too_close_to_tell": 1}, "mean_difference": 0.06, "mean_absolute_difference_as_percent_of_the_mean_size": 92.3, "mean_absolute_difference_in_changes_between_members_as_percent_of_their_mean_size": null}, "RPBE against r²SCAN+rVV10": {"on_each_member's_sign": {"agree": 3, "disagree": 0}, "on_each_pair's_order": {"agree": 0, "disagree": 0, "too_close_to_tell": 3}, "mean_difference": 0.167, "mean_absolute_difference_as_percent_of_the_mean_size": 277.8, "mean_absolute_difference_in_changes_between_members_as_percent_of_their_mean_size": null}}}, {"quantity": "the saddle's energy from the gas, in eV", "methods_and_checks": [{"for": ["Si"], "about": "Plane-wave PAW DFT on slabs in the DFT code, with no zero-point terms. A learned potential proposed the structures, r²SCAN+rVV10 converged them, and any other method is a single point on those. This sort of step missed our check against measurements. Against 3 measured activation energies of hydrides' and HCl's sticking on Si(001) and Ge(001), with zero-point terms added and the lowest of our mechanisms for each, r²SCAN+rVV10 was off by 0.33 eV on average (98% of their mean size), and too low in each. On the same structures the error was 0.26 eV (77%) in HSE06-D3(BJ), 0.21 eV (62%) in rev-vdW-DF2, 0.19 eV (57%) in RPBE. An apparent activation energy of sticking is only a rough measure of the saddle's energy from the gas. RPBE has no dispersion term, so can put a state that dispersion binds, as it does a large adsorbed molecule, far too high. The methods' agreement is therefore also counted without it. A value “on a cluster” is a hybrid's on the slab, corrected to the named method on a cluster that is cut from it, and so isn't independent of that hybrid's."}, {"for": ["Si₀.₅Ge₀.₅", "Si₀.₇₅Ge₀.₂₅"], "about": "Plane-wave PAW DFT on slabs in the DFT code, with no zero-point terms. A learned potential proposed the structures, r²SCAN+rVV10 converged them, and any other method is a single point on those. This sort of step missed our check against measurements. Against 3 measured activation energies of hydrides' and HCl's sticking on Si(001) and Ge(001), with zero-point terms added and the lowest of our mechanisms for each, r²SCAN+rVV10 was off by 0.33 eV on average (98% of their mean size), and too low in each. On the same structures the error was 0.26 eV (77%) in HSE06-D3(BJ), 0.21 eV (62%) in rev-vdW-DF2, 0.19 eV (57%) in RPBE. An apparent activation energy of sticking is only a rough measure of the saddle's energy from the gas. RPBE has no dispersion term, so can put a state that dispersion binds, as it does a large adsorbed molecule, far too high. The methods' agreement is therefore also counted without it."}], "members": [{"member": "Si", "r²SCAN+rVV10": -0.34, "CCSD(T) on a cluster": -0.27, "HSE06-D3(BJ)": -0.52, "rev-vdW-DF2": -0.32, "RPBE": 0.19, "ωB97M-V on a cluster": -0.43}, {"member": "Si₀.₅Ge₀.₅", "r²SCAN+rVV10": -0.32, "HSE06-D3(BJ)": -0.5, "rev-vdW-DF2": -0.25, "RPBE": 0.26, "ωB97M-V": -0.4}, {"member": "Si₀.₇₅Ge₀.₂₅", "r²SCAN+rVV10": -0.32, "HSE06-D3(BJ)": -0.5, "rev-vdW-DF2": -0.28, "RPBE": 0.23, "ωB97M-V": -0.41}], "agreement": {"margin": 0.03, "all methods but CCSD(T) on a cluster and RPBE and ωB97M-V on a cluster": {"on_each_member's_sign": {"agree": 3, "disagree": 0}, "on_each_pair's_order": {"agree": 0, "disagree": 0, "too_close_to_tell": 3}}, "all methods": {"on_each_member's_sign": {"agree": 0, "disagree": 3}, "on_each_pair's_order": {"agree": 0, "disagree": 0, "too_close_to_tell": 3}}, "HSE06-D3(BJ) against r²SCAN+rVV10": {"on_each_member's_sign": {"agree": 3, "disagree": 0}, "on_each_pair's_order": {"agree": 0, "disagree": 0, "too_close_to_tell": 3}, "mean_difference": -0.18, "mean_absolute_difference_as_percent_of_the_mean_size": 55.1, "mean_absolute_difference_in_changes_between_members_as_percent_of_their_mean_size": null}, "rev-vdW-DF2 against r²SCAN+rVV10": {"on_each_member's_sign": {"agree": 3, "disagree": 0}, "on_each_pair's_order": {"agree": 0, "disagree": 0, "too_close_to_tell": 3}, "mean_difference": 0.0433, "mean_absolute_difference_as_percent_of_the_mean_size": 13.3, "mean_absolute_difference_in_changes_between_members_as_percent_of_their_mean_size": null}, "ωB97M-V against r²SCAN+rVV10": {"on_each_member's_sign": {"agree": 2, "disagree": 0}, "on_each_pair's_order": {"agree": 0, "disagree": 0, "too_close_to_tell": 1}, "mean_difference": -0.085, "mean_absolute_difference_as_percent_of_the_mean_size": 26.6, "mean_absolute_difference_in_changes_between_members_as_percent_of_their_mean_size": null}, "RPBE against r²SCAN+rVV10": {"on_each_member's_sign": {"agree": 0, "disagree": 3}, "on_each_pair's_order": {"agree": 0, "disagree": 0, "too_close_to_tell": 3}, "mean_difference": 0.553, "mean_absolute_difference_as_percent_of_the_mean_size": 169.4, "mean_absolute_difference_in_changes_between_members_as_percent_of_their_mean_size": null}}}, {"quantity": "the adsorption energy, in eV", "methods_and_checks": [{"for": ["Si"], "about": "Plane-wave PAW DFT on slabs in the DFT code, with no zero-point terms. A learned potential proposed the structures, r²SCAN+rVV10 converged them, and any other method is a single point on those. This sort of step missed our check against measurements. Against 3 measured activation energies of hydrides' and HCl's sticking on Si(001) and Ge(001), with zero-point terms added and the lowest of our mechanisms for each, r²SCAN+rVV10 was off by 0.33 eV on average (98% of their mean size), and too low in each. On the same structures the error was 0.26 eV (77%) in HSE06-D3(BJ), 0.21 eV (62%) in rev-vdW-DF2, 0.19 eV (57%) in RPBE. An apparent activation energy of sticking is only a rough measure of the saddle's energy from the gas. RPBE has no dispersion term, so can put a state that dispersion binds, as it does a large adsorbed molecule, far too high. The methods' agreement is therefore also counted without it. A value “on a cluster” is a hybrid's on the slab, corrected to the named method on a cluster that is cut from it, and so isn't independent of that hybrid's."}, {"for": ["Si₀.₅Ge₀.₅", "Si₀.₇₅Ge₀.₂₅"], "about": "Plane-wave PAW DFT on slabs in the DFT code, with no zero-point terms. A learned potential proposed the structures, r²SCAN+rVV10 converged them, and any other method is a single point on those. This sort of step missed our check against measurements. Against 3 measured activation energies of hydrides' and HCl's sticking on Si(001) and Ge(001), with zero-point terms added and the lowest of our mechanisms for each, r²SCAN+rVV10 was off by 0.33 eV on average (98% of their mean size), and too low in each. On the same structures the error was 0.26 eV (77%) in HSE06-D3(BJ), 0.21 eV (62%) in rev-vdW-DF2, 0.19 eV (57%) in RPBE. An apparent activation energy of sticking is only a rough measure of the saddle's energy from the gas. RPBE has no dispersion term, so can put a state that dispersion binds, as it does a large adsorbed molecule, far too high. The methods' agreement is therefore also counted without it."}], "members": [{"member": "Si", "r²SCAN+rVV10": -0.39, "CCSD(T) on a cluster": -0.4, "HSE06-D3(BJ)": -0.54, "rev-vdW-DF2": -0.4, "RPBE": 0.12, "ωB97M-V on a cluster": -0.53}, {"member": "Si₀.₅Ge₀.₅", "r²SCAN+rVV10": -0.39, "HSE06-D3(BJ)": -0.53, "rev-vdW-DF2": -0.37, "RPBE": 0.15, "ωB97M-V": -0.53}, {"member": "Si₀.₇₅Ge₀.₂₅", "r²SCAN+rVV10": -0.38, "HSE06-D3(BJ)": -0.52, "rev-vdW-DF2": -0.38, "RPBE": 0.13, "ωB97M-V": -0.53}], "agreement": {"margin": 0.03, "all methods but CCSD(T) on a cluster and RPBE and ωB97M-V on a cluster": {"on_each_member's_sign": {"agree": 3, "disagree": 0}, "on_each_pair's_order": {"agree": 0, "disagree": 0, "too_close_to_tell": 3}}, "all methods": {"on_each_member's_sign": {"agree": 0, "disagree": 3}, "on_each_pair's_order": {"agree": 0, "disagree": 0, "too_close_to_tell": 3}}, "HSE06-D3(BJ) against r²SCAN+rVV10": {"on_each_member's_sign": {"agree": 3, "disagree": 0}, "on_each_pair's_order": {"agree": 0, "disagree": 0, "too_close_to_tell": 3}, "mean_difference": -0.143, "mean_absolute_difference_as_percent_of_the_mean_size": 37.1, "mean_absolute_difference_in_changes_between_members_as_percent_of_their_mean_size": null}, "rev-vdW-DF2 against r²SCAN+rVV10": {"on_each_member's_sign": {"agree": 3, "disagree": 0}, "on_each_pair's_order": {"agree": 0, "disagree": 0, "too_close_to_tell": 3}, "mean_difference": 0.00333, "mean_absolute_difference_as_percent_of_the_mean_size": 2.6, "mean_absolute_difference_in_changes_between_members_as_percent_of_their_mean_size": null}, "ωB97M-V against r²SCAN+rVV10": {"on_each_member's_sign": {"agree": 2, "disagree": 0}, "on_each_pair's_order": {"agree": 0, "disagree": 0, "too_close_to_tell": 1}, "mean_difference": -0.145, "mean_absolute_difference_as_percent_of_the_mean_size": 37.7, "mean_absolute_difference_in_changes_between_members_as_percent_of_their_mean_size": null}, "RPBE against r²SCAN+rVV10": {"on_each_member's_sign": {"agree": 0, "disagree": 3}, "on_each_pair's_order": {"agree": 0, "disagree": 0, "too_close_to_tell": 3}, "mean_difference": 0.52, "mean_absolute_difference_as_percent_of_the_mean_size": 134.5, "mean_absolute_difference_in_changes_between_members_as_percent_of_their_mean_size": null}}}, {"quantity": "the reaction energy, in eV", "methods_and_checks": [{"for": ["Si"], "about": "Plane-wave PAW DFT on slabs in the DFT code, with no zero-point terms. A learned potential proposed the structures, r²SCAN+rVV10 converged them, and any other method is a single point on those. This sort of step missed our check against measurements. Against 3 measured activation energies of hydrides' and HCl's sticking on Si(001) and Ge(001), with zero-point terms added and the lowest of our mechanisms for each, r²SCAN+rVV10 was off by 0.33 eV on average (98% of their mean size), and too low in each. On the same structures the error was 0.26 eV (77%) in HSE06-D3(BJ), 0.21 eV (62%) in rev-vdW-DF2, 0.19 eV (57%) in RPBE. An apparent activation energy of sticking is only a rough measure of the saddle's energy from the gas. RPBE has no dispersion term, so can put a state that dispersion binds, as it does a large adsorbed molecule, far too high. The methods' agreement is therefore also counted without it. A value “on a cluster” is a hybrid's on the slab, corrected to the named method on a cluster that is cut from it, and so isn't independent of that hybrid's."}, {"for": ["Si₀.₅Ge₀.₅", "Si₀.₇₅Ge₀.₂₅"], "about": "Plane-wave PAW DFT on slabs in the DFT code, with no zero-point terms. A learned potential proposed the structures, r²SCAN+rVV10 converged them, and any other method is a single point on those. This sort of step missed our check against measurements. Against 3 measured activation energies of hydrides' and HCl's sticking on Si(001) and Ge(001), with zero-point terms added and the lowest of our mechanisms for each, r²SCAN+rVV10 was off by 0.33 eV on average (98% of their mean size), and too low in each. On the same structures the error was 0.26 eV (77%) in HSE06-D3(BJ), 0.21 eV (62%) in rev-vdW-DF2, 0.19 eV (57%) in RPBE. An apparent activation energy of sticking is only a rough measure of the saddle's energy from the gas. RPBE has no dispersion term, so can put a state that dispersion binds, as it does a large adsorbed molecule, far too high. The methods' agreement is therefore also counted without it."}], "members": [{"member": "Si", "r²SCAN+rVV10": -2.42, "CCSD(T) on a cluster": -2.43, "HSE06-D3(BJ)": -2.59, "rev-vdW-DF2": -2.25, "RPBE": -1.67, "ωB97M-V on a cluster": -2.5}, {"member": "Si₀.₅Ge₀.₅", "r²SCAN+rVV10": -2.38, "HSE06-D3(BJ)": -2.56, "rev-vdW-DF2": -2.15, "RPBE": -1.57, "ωB97M-V": -2.49}, {"member": "Si₀.₇₅Ge₀.₂₅", "r²SCAN+rVV10": -2.38, "HSE06-D3(BJ)": -2.56, "rev-vdW-DF2": -2.19, "RPBE": -1.62, "ωB97M-V": -2.5}], "agreement": {"margin": 0.03, "all methods but CCSD(T) on a cluster and RPBE and ωB97M-V on a cluster": {"on_each_member's_sign": {"agree": 3, "disagree": 0}, "on_each_pair's_order": {"agree": 0, "disagree": 0, "too_close_to_tell": 3}}, "all methods": {"on_each_member's_sign": {"agree": 3, "disagree": 0}, "on_each_pair's_order": {"agree": 0, "disagree": 0, "too_close_to_tell": 3}}, "HSE06-D3(BJ) against r²SCAN+rVV10": {"on_each_member's_sign": {"agree": 3, "disagree": 0}, "on_each_pair's_order": {"agree": 0, "disagree": 0, "too_close_to_tell": 3}, "mean_difference": -0.177, "mean_absolute_difference_as_percent_of_the_mean_size": 7.4, "mean_absolute_difference_in_changes_between_members_as_percent_of_their_mean_size": null}, "rev-vdW-DF2 against r²SCAN+rVV10": {"on_each_member's_sign": {"agree": 3, "disagree": 0}, "on_each_pair's_order": {"agree": 2, "disagree": 0, "too_close_to_tell": 1}, "mean_difference": 0.197, "mean_absolute_difference_as_percent_of_the_mean_size": 8.2, "mean_absolute_difference_in_changes_between_members_as_percent_of_their_mean_size": null}, "ωB97M-V against r²SCAN+rVV10": {"on_each_member's_sign": {"agree": 2, "disagree": 0}, "on_each_pair's_order": {"agree": 0, "disagree": 0, "too_close_to_tell": 1}, "mean_difference": -0.115, "mean_absolute_difference_as_percent_of_the_mean_size": 4.8, "mean_absolute_difference_in_changes_between_members_as_percent_of_their_mean_size": null}, "RPBE against r²SCAN+rVV10": {"on_each_member's_sign": {"agree": 3, "disagree": 0}, "on_each_pair's_order": {"agree": 2, "disagree": 0, "too_close_to_tell": 1}, "mean_difference": 0.773, "mean_absolute_difference_as_percent_of_the_mean_size": 32.3, "mean_absolute_difference_in_changes_between_members_as_percent_of_their_mean_size": null}}}]}